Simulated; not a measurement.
{"material": "amorphous SiO₂/largely crystalline HfO₂ with an oxide layer of 75% Sm and 25% Ga", "family": "dipole layers between amorphous silica and largely crystalline hafnia", "design": {"dopant": "Sm", "codopant": "Ga", "share": 25}, "added_cations_1e14_per_cm2": {"Ga": 1.81, "Sm": 5.44}, "method": "Learned potentials made this structure. NEP89 quenched the two films, and PET-MAD relaxed them, and then, with every mass set to 25 u, melted the middle of the stack at 5000 K, held it at 3200 K for 4.5 ps, cooled it to 1400 K in 9 ps and then to 100 K, and relaxed it. r²SCAN in our DFT code at 500 eV (PAW, Γ point, dipole correction) then relaxed it for up to 12 steps, towards 0.12 eV/Å. Atoms tagged 0 stayed where the potentials put them, and those tagged 2 moved as one body. The undoped stacks' and crystalline oxides' values were calculated beforehand in our DFT code, with the same PAW files. A threshold shift is the vacuum step of a blank, which is the same stack with a layer of HfO₂, less this stack's. The learned potential is poor for open 4f shells, so it melted Y in place of Sm, and only the DFT relaxation tells the two apart. There Sm is trivalent, with its 4f electrons held in the core, so their levels are left out of the gap.", "check_against_measurements": "This method missed its check: for six elements, differences between mean shifts were 0.32 V off, where 0.25 was allowed and predicting no change gives 0.44. That supports a large change's direction, and not its size. The other quantities are unchecked. No measured shift was compared for Ga. No measured shift was compared for Sm.", "limits": "There is no silicon channel, gate metal or fixed charge, and the layer was put at the interface by hand. The potentials have no explicit long-range electrostatics. PET-MAD's energies favour large dipoles more than r²SCAN's do, so it probably exaggerates differences between layers. The slab's free faces can set its gap. The melt's height is fixed by an assumed volume for each oxide, which the added thickness mostly repeats.", "note": "This is one small glass. Its step scatters from glass to glass by 0.6 to 1.2 V, depending on the layer, so only the mean of many is a prediction. A state's shares are as our DFT code divides it among the atoms, and another division would give other shares.", "caution": "Some of these results are doubtful; see the notes after them.", "zero_of_the_shifts": "The blank only adds HfO₂ to HfO₂, which should shift nothing, yet its vacuum step lies 0.26 ± 0.05 V from that of the stack with no layer, for an unknown cause. So the zero of these shifts is unsure by about that much, and those from the blank were mostly more negative than the measured ones.", "threshold_shift_of_all_cells_V": {"mean": -0.354, "standard_error": 0.072, "cells": 126, "mean_from_the_stack_with_no_layer": -0.102}, "r2SCAN": {"vacuum_step_hafnia_less_silica_eV": -1.788, "slab_gap_eV": 4.107, "highest_filled_state_shares": {"Si": 0.04, "O": 0.96, "Hf": 0.0, "Sm": 0.0, "Ga": 0.0}, "lowest_empty_state_shares": {"Si": 0.0, "O": 0.39, "Hf": 0.61, "Sm": 0.0, "Ga": 0.0}, "threshold_shift_V": 0.004, "largest_force_left_eV_per_angstrom": 0.1, "dopants": {"Ga": {"effective_coordination_number": 4.24, "oxygen_bond_angstrom": 1.886, "share_of_its_oxygens_on_Si": 0.56, "share_of_its_oxygens_on_Hf": 0.33}, "Sm": {"effective_coordination_number": 4.78, "oxygen_bond_angstrom": 2.311, "share_of_its_oxygens_on_Si": 0.5, "share_of_its_oxygens_on_Hf": 0.57}}, "Si_O_Si_bridges": 42, "oxygens_on_one_Si": 13, "O_O_bonds": 0}, "structure_from_the_learned_potentials": {"cell_angstrom": [10.5, 10.5, 29.0], "elements": "Si Si Si O O Si O Si O O O O O Si O Si O Si O O O Si O O Si O O O O O Si Si Si O Si Si O Si O O O O Si O Si O O O O O Si Si O O O Si Si O O O Si O O Si O O O O O O O O O O Hf O Hf Hf Hf O O Hf O O O O O O Hf Hf O Hf Hf O O Hf Hf O O Hf Hf Hf O O O Hf O Hf O Hf Hf O O O O O Hf O O Hf O O O O O O O O O O Hf O O O O O Hf O O Hf O O O Hf O O O Sm O Ga O O O O Sm Ga O Sm O Sm Sm Sm O O", "tags": "01111111100001010101110111110010001100111110011111000000000100001001011121112222112112211221212212122121211122121112112211112121121122212122222111111111111111111111", "positions_angstrom": [[6.223, 4.49, 6.423], [5.905, 4.919, 9.309], [8.586, 2.33, 10.789], [3.853, 2.705, 12.642], [6.343, 8.298, 13.92], [1.676, 5.508, 10.55], [1.083, 4.741, 9.284], [7.701, 3.18, 14.95], [2.779, 4.61, 11.338], [4.187, 0.811, 5.773], [7.568, 8.087, 5.874], [6.368, 3.982, 7.951], [7.666, 4.291, 5.675], [1.57, 8.424, 10.079], [9.73, 7.758, 7.356], [3.516, 10.453, 11.425], [4.166, 2.169, 7.967], [9.133, 0.972, 13.365], [9.373, 4.705, 7.61], [9.626, 1.701, 11.964], [2.308, 0.67, 12.154], [10.448, 7.18, 12.179], [4.89, 8.663, 6.228], [8.887, 7.082, 12.617], [5.182, 8.274, 12.745], [4.916, 6.229, 9.268], [7.125, 5.907, 10.0], [6.541, 9.052, 10.297], [3.679, 10.112, 8.066], [10.27, 10.38, 7.083], [7.231, 10.223, 9.359], [9.988, 9.17, 8.097], [6.169, 7.696, 6.683], [6.127, 0.39, 8.248], [6.106, 7.392, 9.856], [4.271, 4.026, 11.813], [9.416, 6.224, 5.326], [9.2, 7.764, 5.821], [9.579, 3.088, 9.747], [3.845, 7.548, 13.415], [0.972, 0.902, 16.707], [0.256, 8.313, 11.06], [2.398, 7.914, 14.082], [8.571, 9.499, 8.774], [10.389, 3.931, 8.622], [5.669, 7.24, 11.569], [7.767, 1.045, 10.201], [7.71, 3.443, 11.499], [2.162, 6.917, 9.982], [9.071, 7.821, 15.42], [9.216, 4.729, 5.98], [3.746, 9.859, 6.446], [6.428, 7.874, 8.307], [5.076, 3.48, 5.818], [2.205, 9.547, 5.906], [0.645, 10.102, 5.75], [0.906, 2.618, 6.08], [0.977, 9.071, 8.717], [0.717, 1.18, 5.278], [5.24, 3.965, 10.489], [3.995, 2.358, 6.347], [5.842, 6.102, 6.385], [2.51, 2.918, 5.954], [4.596, 0.791, 8.729], [4.31, 0.862, 10.31], [0.59, 2.769, 7.7], [10.373, 3.712, 5.404], [2.377, 6.946, 15.382], [10.183, 8.895, 5.055], [2.842, 9.201, 10.638], [4.69, 9.779, 12.379], [5.053, 4.776, 13.05], [9.782, 4.631, 22.123], [8.733, 9.948, 13.22], [4.137, 3.426, 14.726], [8.011, 6.318, 20.08], [1.033, 0.496, 22.416], [6.282, 8.404, 23.513], [2.778, 3.157, 23.515], [6.282, 9.878, 22.124], [1.082, 3.246, 19.783], [9.916, 2.319, 19.953], [6.281, 1.905, 21.93], [1.011, 0.716, 20.274], [6.625, 8.933, 18.89], [4.53, 1.861, 23.888], [1.031, 1.866, 23.888], [4.661, 0.764, 20.266], [6.283, 2.294, 19.774], [9.781, 3.159, 23.516], [2.783, 9.881, 22.13], [9.968, 7.16, 19.742], [6.278, 3.156, 23.515], [9.716, 1.11, 18.348], [1.032, 7.114, 23.889], [9.784, 8.408, 23.517], [4.738, 9.996, 18.703], [2.782, 1.908, 21.93], [1.233, 8.41, 19.675], [4.531, 0.494, 22.415], [4.529, 5.742, 22.409], [8.038, 10.325, 18.427], [6.284, 7.154, 21.926], [4.532, 5.874, 20.246], [8.027, 1.861, 23.886], [0.798, 10.104, 18.526], [4.49, 3.257, 20.079], [2.772, 2.131, 19.686], [8.032, 7.111, 23.882], [1.031, 5.747, 22.412], [6.112, 7.174, 19.758], [1.027, 4.308, 23.942], [6.182, 3.613, 18.224], [8.241, 3.396, 19.668], [8.741, 3.064, 16.254], [4.53, 4.302, 23.936], [2.678, 0.022, 16.119], [1.019, 5.966, 20.32], [9.787, 1.91, 21.932], [2.782, 8.406, 23.515], [9.491, 8.946, 18.731], [4.473, 4.841, 16.159], [0.432, 5.718, 11.608], [7.912, 0.797, 20.239], [8.03, 4.303, 23.938], [2.859, 0.322, 18.386], [9.784, 9.88, 22.128], [1.488, 8.909, 17.042], [7.852, 1.77, 14.039], [6.28, 4.628, 22.123], [2.708, 7.046, 19.82], [4.296, 8.369, 19.729], [4.533, 7.109, 23.882], [2.78, 7.158, 21.928], [9.792, 7.16, 21.929], [3.981, 1.409, 15.393], [8.03, 5.743, 22.411], [6.057, 6.269, 17.978], [2.778, 4.63, 22.127], [8.031, 0.492, 22.415], [4.534, 9.551, 23.94], [8.03, 9.552, 23.941], [1.034, 9.556, 23.945], [4.382, 4.509, 18.326], [3.166, 6.284, 18.034], [4.538, 9.475, 16.672], [2.404, 9.469, 14.48], [7.958, 4.852, 18.032], [6.183, 0.913, 18.087], [9.759, 1.424, 16.218], [8.22, 0.237, 16.425], [0.961, 7.528, 13.412], [9.853, 6.159, 18.014], [2.217, 3.524, 14.576], [0.321, 7.226, 16.311], [8.251, 8.342, 13.932], [7.863, 4.586, 14.252], [7.186, 5.312, 12.314], [3.114, 3.081, 17.976], [1.519, 2.416, 12.939], [6.096, 0.674, 15.701], [4.351, 6.954, 16.315], [10.361, 1.374, 14.362], [6.173, 2.825, 15.414]]}, "structure_after_r2SCAN": {"cell_angstrom": [10.5, 10.5, 29.0], "elements": "Si Si Si O O Si O Si O O O O O Si O Si O Si O O O Si O O Si O O O O O Si Si Si O Si Si O Si O O O O Si O Si O O O O O Si Si O O O Si Si O O O Si O O Si O O O O O O O O O O Hf O Hf Hf Hf O O Hf O O O O O O Hf Hf O Hf Hf O O Hf Hf O O Hf Hf Hf O O O Hf O Hf O Hf Hf O O O O O Hf O O Hf O O O O O O O O O O Hf O O O O O Hf O O Hf O O O Hf O O O Sm O Ga O O O O Sm Ga O Sm O Sm Sm Sm O O", "tags": "01111111100001010101110111110010001100111110011111000000000100001001011121112222112112211221212212122121211122121112112211112121121122212122222111111111111111111111", "positions_angstrom": [[6.223, 4.49, 6.423], [5.911, 4.944, 9.284], [8.581, 2.316, 10.756], [3.898, 2.703, 12.577], [6.264, 8.296, 13.905], [1.689, 5.531, 10.526], [1.083, 4.746, 9.28], [7.693, 3.127, 14.895], [2.781, 4.613, 11.309], [4.187, 0.811, 5.773], [7.568, 8.087, 5.874], [6.368, 3.982, 7.951], [7.666, 4.291, 5.675], [1.607, 8.449, 10.07], [9.73, 7.758, 7.356], [3.528, 10.483, 11.412], [4.166, 2.169, 7.967], [9.133, 0.942, 13.294], [9.373, 4.705, 7.61], [9.622, 1.64, 11.886], [2.296, 0.68, 12.112], [10.456, 7.206, 12.172], [4.89, 8.663, 6.228], [8.89, 7.115, 12.568], [5.152, 8.298, 12.667], [4.909, 6.239, 9.251], [7.14, 5.928, 9.94], [6.539, 9.063, 10.285], [3.679, 10.112, 8.066], [10.27, 10.38, 7.083], [7.228, 10.226, 9.342], [9.988, 9.17, 8.097], [6.169, 7.696, 6.683], [6.127, 0.39, 8.248], [6.114, 7.4, 9.835], [4.285, 4.054, 11.791], [9.416, 6.224, 5.326], [9.2, 7.764, 5.821], [9.591, 3.101, 9.754], [3.78, 7.55, 13.188], [1.008, 0.903, 16.611], [0.324, 8.353, 11.095], [2.415, 7.902, 13.999], [8.571, 9.499, 8.774], [10.389, 3.931, 8.622], [5.681, 7.26, 11.523], [7.754, 1.056, 10.16], [7.726, 3.42, 11.498], [2.177, 6.934, 9.958], [8.909, 7.733, 15.406], [9.216, 4.729, 5.98], [3.746, 9.859, 6.446], [6.428, 7.874, 8.307], [5.076, 3.48, 5.818], [2.205, 9.547, 5.906], [0.645, 10.102, 5.75], [0.906, 2.618, 6.08], [0.977, 9.071, 8.717], [0.717, 1.18, 5.278], [5.275, 4.006, 10.49], [3.995, 2.358, 6.347], [5.842, 6.102, 6.385], [2.51, 2.918, 5.954], [4.596, 0.791, 8.729], [4.325, 0.887, 10.306], [0.59, 2.769, 7.7], [10.373, 3.712, 5.404], [2.502, 6.926, 15.273], [10.183, 8.895, 5.055], [2.896, 9.206, 10.625], [4.716, 9.838, 12.378], [5.011, 4.822, 13.045], [9.818, 4.589, 21.99], [8.646, 9.937, 13.179], [4.118, 3.357, 14.67], [8.051, 6.296, 19.971], [1.068, 0.454, 22.283], [6.317, 8.363, 23.38], [2.813, 3.116, 23.382], [6.317, 9.836, 21.991], [1.081, 3.186, 19.661], [9.92, 2.254, 19.826], [6.317, 1.864, 21.798], [1.031, 0.664, 20.144], [6.649, 8.867, 18.728], [4.565, 1.819, 23.755], [1.067, 1.824, 23.755], [4.692, 0.714, 20.139], [6.292, 2.242, 19.637], [9.817, 3.118, 23.383], [2.818, 9.839, 21.997], [10.014, 7.125, 19.625], [6.314, 3.115, 23.382], [9.725, 1.055, 18.212], [1.067, 7.072, 23.756], [9.82, 8.367, 23.384], [4.77, 9.954, 18.574], [2.818, 1.867, 21.797], [1.283, 8.372, 19.521], [4.567, 0.452, 22.282], [4.565, 5.701, 22.276], [8.046, 10.274, 18.29], [6.32, 7.113, 21.793], [4.574, 5.832, 20.117], [8.063, 1.82, 23.754], [0.805, 10.056, 18.405], [4.489, 3.208, 19.955], [2.781, 2.086, 19.546], [8.068, 7.07, 23.749], [1.066, 5.706, 22.28], [6.15, 7.133, 19.635], [1.063, 4.266, 23.809], [6.169, 3.543, 18.104], [8.25, 3.332, 19.548], [8.757, 2.984, 16.17], [4.566, 4.261, 23.804], [2.685, -0.008, 16.014], [1.079, 5.938, 20.196], [9.823, 1.869, 21.799], [2.818, 8.365, 23.382], [9.51, 8.906, 18.639], [4.522, 4.754, 16.073], [0.46, 5.75, 11.603], [7.959, 0.735, 20.112], [8.065, 4.262, 23.805], [2.89, 0.271, 18.257], [9.82, 9.839, 21.996], [1.471, 8.896, 16.887], [7.862, 1.779, 13.918], [6.316, 4.586, 21.99], [2.758, 7.017, 19.674], [4.347, 8.343, 19.637], [4.568, 7.068, 23.749], [2.816, 7.116, 21.796], [9.828, 7.118, 21.796], [3.967, 1.365, 15.262], [8.066, 5.701, 22.278], [6.106, 6.219, 17.859], [2.814, 4.589, 21.994], [8.067, 0.451, 22.282], [4.569, 9.509, 23.807], [8.066, 9.511, 23.808], [1.069, 9.515, 23.812], [4.384, 4.469, 18.203], [3.246, 6.28, 17.898], [4.551, 9.45, 16.54], [2.426, 9.457, 14.356], [8.002, 4.798, 17.825], [6.219, 0.852, 17.967], [9.788, 1.365, 16.133], [8.269, 0.163, 16.288], [0.897, 7.507, 13.477], [9.934, 6.108, 17.931], [2.205, 3.533, 14.507], [0.343, 7.127, 16.146], [8.208, 8.333, 13.903], [7.865, 4.587, 14.312], [7.186, 5.345, 12.305], [3.101, 3.051, 17.848], [1.461, 2.533, 12.758], [6.116, 0.492, 15.413], [4.578, 6.949, 16.118], [10.361, 1.33, 14.278], [6.17, 2.743, 15.316]]}, "notes_on_the_results": {"known_limit": "Where our DFT code holds a lanthanide's 4f shell in the core, it uses pslibrary's PAW files with an added f projector. That projector was set by agreement with VASP, so a repeat in VASP isn't wholly independent. "}, "run_times": ["melt and quench of 2 cells with the learned potential PET-MAD, 64 runs (164 atoms): 3,313 to 5,301 s each on 4 vCPUs (AMD EPYC, Intel Xeon).", "r²SCAN relaxation in our DFT code, 128 runs (164 atoms): 157 to 1,051 s each on 16 vCPUs (AMD EPYC, Intel Xeon).", "HSE06 single point in our DFT code, 4 runs (164 atoms): 526 to 1,251 s each on 16 vCPUs (AMD EPYC, Intel Xeon)."]}